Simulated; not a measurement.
{"formula": "TiV2Se4", "space_group": "C2/m", "property": "lattice thermal conductivity", "of": {"temperature_K": 600}, "method": {"name": "the phonons' Boltzmann equation with three-phonon, four-phonon and isotope scattering but none by electrons or spins, and wave-like tunnelling between branches, on forces from r²SCAN", "program": "The DFT code, phono3py 4.13 and FourPhonon 1.3, with our own scripts for the force constants", "known_error": "In our test of r²SCAN near 300 K on 44 crystals that are bonded in three dimensions, it lay typically 13% above single crystals' measured values and 50% above polycrystals', and one in ten was off by a factor of 2. None of those was a metal or a magnet, or held hydrogen."}, "notes": ["The crystal is taken as perfectly ordered, and any mixing of its elements on one kind of site, as in a solid solution, would usually lower the conductivity, and greatly if their masses differ widely.", "The conductivity is a mean over directions, for the perfect lattice as it is at 0 K, whether or not that survives to this temperature.", "The force constants were fitted to the forces in 206 randomly displaced supercells, without the long-range forces of Born charges, which need a gap.", "The forces are those of the antiferromagnetic state that was calculated, at 0 K. Heat that the spins carry is left out, and so is their scattering of phonons. That scattering would lower the lattice's part, above all where the spins are disordered.", "In r²SCAN the crystal has no gap, or one of under 0.1 eV. Heat that electrons carry, which is most of a good metal's, is left out, and so is their scattering of phonons. In our test, InAs, InSb and black phosphorus, whose calculated gaps are under 0.1 eV, came within 13% of their measured conductivities. Cu, TiC and θ-TaN came within 15% of the lattice's part in published calculations that have that scattering, but W was 4 times as high. Al was about 2 to 3.5 times as high as published even without it. TiN, HfN, TaC and NbC, which were checked for their high values, were 4 to 9 times as high as published lattice parts.", "The strongest bonds set the cubic forces' share, which says little of a loosely held atom.", "The carriers' medians are weighted by the heat that each mode carries, and that of the free path needn't be the product of the other two. These medians follow whichever modes still carry the heat, so more scattering can raise them.", "Branches are counted from the lowest at each wavevector.", "The phonons' mesh has 1,530 wavevectors, and a listed mode's share of the heat is that of all its equivalent wavevectors together. The modes nearest Γ also stand for the longer waves that the mesh misses, so their shares, and those of the lowest frequencies, depend on the mesh.", "Tunnelling between branches is in the conductivity, and is left out of the shares of the heat and of the medians.", "An element's sites are numbered in the order in which the structure lists them.", "The heat capacity and the diffusivity too are the vibrations' alone.", "The supercells' electrons are smeared by 0.2 eV, which weakens any anomaly that comes from the Fermi surface.", "Wavevectors q are in the reciprocal axes of the conventional cell.", "The remaining notes are on the crystal's structure and ground state.", "r²SCAN can choose the wrong magnetic order, or give one to a crystal that really has none."], "caution": "The crystal's structure or ground state is in some doubt; see the notes after the results.", "values": {"conductivity_W_per_m_K": 2.9, "conductivity_by_axis_W_per_m_K": {"a": 2.5, "b": 3.3, "c": 2.2}, "principal_conductivities_W_per_m_K": [2.0, 3.2, 3.3], "isotopically_pure_conductivity_W_per_m_K": 2.9, "conductivity_in_100_nm_grains_W_per_m_K": 2.3, "conductivity_by_axis_within_one_100_nm_grain_W_per_m_K": {"a": 2.0, "b": 2.7, "c": 1.7}, "frequency_below_which_heat_is_carried_in_100_nm_grains_cm-1": {"50%": 69, "90%": 146}, "percent_of_heat_by_the_lowest_three_branches_in_100_nm_grains": 76, "lattice_thermal_diffusivity_mm2_per_s": 1.4, "isochoric_heat_capacity_MJ_per_m3_K": 2.06, "heat_carriers": {"median_free_path_nm": 15, "median_speed_km_per_s": 2.5, "median_lifetime_ps": 5.4, "percent_of_heat_capacity_that_carries_half_the_heat": 1.6}, "frequency_below_which_heat_is_carried_cm-1": {"50%": 61, "90%": 134}, "percent_of_heat_by_frequency_cm-1": {"0 to 20": 7, "20 to 40": 23, "40 to 60": 18, "60 to 80": 21, "80 to 100": 12, "100 to 120": 6, "120 to 140": 4, "140 to 160": 3, "160 to 180": 3, "over 180": 3}, "percent_of_heat_by_branch": {"1": 30, "2": 24, "3": 27, "4": 3, "5": 3, "6": 3, "7 to 21": 11}, "modes_that_carry_the_most_heat": [{"branch": 3, "at": "q = (1/5, 0, 0)", "equivalent_wavevectors": 2, "frequency_cm-1": 27, "speed_km_per_s": 4.8, "lifetime_ps": 39, "percent_of_heat": 2.4}, {"branch": 3, "at": "q = (0, 1/17, 0)", "equivalent_wavevectors": 2, "frequency_cm-1": 24, "speed_km_per_s": 4.5, "lifetime_ps": 39, "percent_of_heat": 2.0}, {"branch": 3, "at": "q = (1/45, 0, −1/9)", "equivalent_wavevectors": 2, "frequency_cm-1": 30, "speed_km_per_s": 5.0, "lifetime_ps": 26, "percent_of_heat": 1.8}, {"branch": 3, "at": "q = (1/45, 1/17, −1/9)", "equivalent_wavevectors": 4, "frequency_cm-1": 42, "speed_km_per_s": 5.1, "lifetime_ps": 12, "percent_of_heat": 1.4}, {"branch": 1, "at": "q = (1/5, 1/17, 0)", "equivalent_wavevectors": 4, "frequency_cm-1": 19, "speed_km_per_s": 2.4, "lifetime_ps": 51, "percent_of_heat": 1.3}, {"branch": 1, "at": "q = (2/9, 0, −1/9)", "equivalent_wavevectors": 2, "frequency_cm-1": 15, "speed_km_per_s": 2.5, "lifetime_ps": 75, "percent_of_heat": 1.3}, {"branch": 3, "at": "q = (1/5, 1/17, 0)", "equivalent_wavevectors": 4, "frequency_cm-1": 40, "speed_km_per_s": 5.1, "lifetime_ps": 8.6, "percent_of_heat": 1.0}, {"branch": 3, "at": "q = (2/9, 1/17, −1/9)", "equivalent_wavevectors": 4, "frequency_cm-1": 38, "speed_km_per_s": 4.3, "lifetime_ps": 11, "percent_of_heat": 1.0}], "heat_capacity_weighted_anharmonic_linewidth_percent_of_frequency": 2.7, "cubic_forces_at_classical_thermal_displacements_percent_of_harmonic": 26, "four_phonon_percent_of_heat_carrying_phonons_scattering": 9, "tunnelling_percent_of_conductivity": 7}, "structure": {"cell": {"a": 13.368, "b": 3.697, "c": 6.417, "beta": 118.92}, "sites": [["Ti", "2a", 0, 0, 0], ["V", "4i", 0.2549, 0, 0.2817], ["Se", "4i", 0.117, 0, 0.4508], ["Se", "4i", 0.3694, 0, 0.0324]], "relaxed_in": "r²SCAN", "starting_structure": "a calculated one from the Alexandria database"}, "ground_state": {"method": "r²SCAN", "program": "dft", "energy_above_hull_meV_per_atom": 28, "magnetic_order": "antiferromagnetic"}, "notes_on_the_results": {"notes": ["The direction of the lowest principal value lies 24° from c.", "The conductivity would be 10% higher without four-phonon scattering, and unchanged in the relaxation-time approximation.", "Our own correction for the longest sound waves, which phono3py's mesh samples poorly, gives 9% of the conductivity.", "The grains' walls are taken to scatter every phonon. The conductivity in grains includes 0.21 W/(m K) of tunnelling, which was calculated again with the walls' scattering added to the modes' widths. The values by axis within one grain include tunnelling.", "Tunnelling isn't calculated again for the mean values without four-phonon scattering and with one isotope of each element, but is held at 0.21 W/(m K).", "By the fitted force constants, the lowest optical mode at Γ is 98 cm⁻¹, with 76% of its kinetic energy on Se (48% on Se2 and 27% on Se1) and 24% on V; and the lowest mode of the waves that double the cell, at q = (1, 0, 1/2), is 47 cm⁻¹, with 68% of its kinetic energy on Se (38% on Se1 and 30% on Se2) and 23% on V. A mode can be low because its atoms are heavy, so these shares needn't show which atom is held most loosely.", "A separate calculation of its harmonic spectrum, by frozen waves, found no imaginary mode at its own wavevectors.", "The remaining notes are on the crystal's structure and ground state.", "Against the structure on which the magnetic orders were first compared, the lowest one's relaxation strains the crystal by up to 3.5% and shifts atoms by up to 0.12 Å.", "Calculated moments can open a gap as narrow as this crystal's in one that is really a metal, as r²SCAN's do in TaSe₂, though a real gap may also be wider."]}, "run_times": {"this_property": ["Drawing of randomly displaced supercells: 2 s on 4 vCPUs (AMD EPYC).", "r²SCAN single point, 210 runs (spin-polarised): from 21 s (21 atoms, 48 k-points) to 3.3 min (35 atoms, 42 k-points) on 16 vCPUs (AMD EPYC), summing to 3.4 h.", "phono3py and FourPhonon, phonon Boltzmann transport with three-phonon scattering and randomly sampled four-phonon processes, after a fit of force constants to given forces (7 atoms, 1,530 three-phonon q-points): 5.8 min on 16 vCPUs (Intel Xeon).", "Together these used 55 vCPU-hours."]}}